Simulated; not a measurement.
{"guest": "Nb", "face": "Ir(111)", "about": "Nb in place of Ir, from the face inwards. That bears on whether it gathers at the face of a growing film of Ir, or is buried in it. The face was cut from the crystal with a = 3.86 Å.", "method": "Plane-wave PAW DFT in VASP 6.6.1, with its usual datasets at 450 eV. rev-vdW-DF2 made the structures, from the proposals of the learned potential PET-MAD. RPBE, BEEF-vdW and r²SCAN+rVV10 are single points on those, with all lengths scaled to each one's own lattice. The face is an ideal one, in a small cell with no other defect, and energies are electronic unless they say otherwise. The slab is Ir54, 11.1 Å thick with its lowest 18 atoms held, in a cell of 0.58 nm² by 24.6 Å. Its k-mesh is 3×3 for structures and 4×4 shifted for energies, which are extrapolated from a Gaussian smearing of 0.2 eV, and have a dipole correction. The slab's runs have no spin, and each state was tested for a magnet from one start in rev-vdW-DF2. Against rev-vdW-DF2's, lengths are +0.7% in RPBE, +0.6% in BEEF-vdW, -0.4% in r²SCAN+rVV10. The guest is counted from solid Nb, and the atom that it replaces from solid Ir.", "search": "One Ir atom was replaced in each of 3 of its planes. At each site, PET-MAD relaxed 32 starts up to 1.5 Å off the site, and DFT the lowest one or two that stayed within 2.4 Å of it and left the other atoms on theirs. Any structure in which whole planes of the film had slid was set aside, even if lower, since these values are for the unfaulted film. The guest may be lower between the atoms, on top of the face, or where a neighbour has filled the site, none of which is sought here, and nor is any barrier.", "known_errors": ["Our check against measurements, mostly quoted ones, had only lone atoms in pure metals, with no halogen and only two on a lattice site. It added the interstitials' zero-point energies. For the deepest H's energy against the enthalpy of solution in the bulk, in 14 cases (H), rev-vdW-DF2 was off by a mean 0.11 eV (24% of their mean size), and by 21% in the changes between them, which met our mark. The first figure is 42% in RPBE, 52% in BEEF-vdW and 23% in r²SCAN+rVV10. For the face's state against the deepest, beside the enthalpy of segregation, in 15 cases (C, S, Si and H), rev-vdW-DF2 was off by a mean 0.29 eV (23% of their mean size), and by 56% in the changes between them, which missed our mark. The first figure is 25% in RPBE, 25% in BEEF-vdW and 30% in r²SCAN+rVV10. Those on a lattice site were off by 0.70 eV (50%) and 0.75 eV (79%), against measurements that we had marked beforehand as weak.", "In random samples, the differences between a case's states and tops moved by a mean 0.01 eV (1% of their mean size) and at most 0.10 eV, in 174 cases, with two more k-points each way in rev-vdW-DF2. Lone atoms' formation energies then moved by a mean 0.01 eV (1% of their mean size) and at most 0.14 eV, in 171 cases. The Bader charges' grid wasn't tested.", "Our DFT code, a second code with its own datasets, differed on the energies between states and tops by a mean 0.02 eV (1% of their mean size) and at most 0.14 eV, in 122 cases, and in r²SCAN+rVV10 by a mean 0.02 eV (1% of their mean size) and at most 0.15 eV, in 122 cases. It didn't repeat the formation energies.", "On lattice sites, a larger slab moved those differences in rev-vdW-DF2 by a mean 0.11 eV (13% of their mean size) and at most 0.53 eV, in 18 cases, and the formation energies by a mean 0.09 eV (5% of their mean size) and at most 0.59 eV, in 20 cases.", "Between the atoms, a larger slab moved those differences in rev-vdW-DF2 by a mean 0.08 eV (4% of their mean size) and at most 0.37 eV, in 9 cases, and the formation energies by a mean 0.05 eV (4% of their mean size) and at most 0.20 eV, in 9 cases.", "With three times the starts, on the same potential, 1 of 119 states and 1 of 15 tops were new or over 0.05 eV lower."], "sites": [{"site_under_the_outermost_atoms_Å": 0.0, "the_guest_lies": "in the site", "formation_energy_eV": {"rev-vdW-DF2": -1.9, "RPBE": -1.78, "BEEF-vdW": -1.76, "r²SCAN+rVV10": -2.06, "range": "0.30 eV, 16% of their mean size", "signs": "agree"}, "energy_over_that_at_4.4_Å_eV": {"rev-vdW-DF2": 0.18, "RPBE": 0.24, "BEEF-vdW": 0.27, "r²SCAN+rVV10": 0.17, "range": "0.10 eV, 47% of their mean size", "signs": "agree"}, "in_rev-vdW-DF2": {"move_off_the_site_Å": 0.09, "height_over_the_clean_face's_outermost_atoms_Å": 0.09, "nearest_neighbours_Å": {"Ir": [2.72, 2.72, 2.72, 2.74, 2.74, 2.74, 2.74, 2.74, 2.74]}, "bader_charge_e": 1.42, "largest_move_of_a_film_atom_Å": 0.05, "it_and_its_neighbours_Å": "Nb 0.00 0.00 0.09; Ir 1.35 0.78 -2.14; Ir 0.00 -1.56 -2.14; Ir -1.35 0.78 -2.14; Ir -1.38 -2.36 0.01; Ir 1.38 -2.36 0.01; Ir -2.74 -0.01 0.01; Ir -1.36 2.38 0.01; Ir 2.74 -0.01 0.01; Ir 1.36 2.38 0.01"}}, {"site_under_the_outermost_atoms_Å": 2.2, "the_guest_lies": "in the site", "formation_energy_eV": {"rev-vdW-DF2": -2.68, "RPBE": -2.64, "BEEF-vdW": -2.65, "r²SCAN+rVV10": -2.91, "range": "0.27 eV, 10% of their mean size", "signs": "agree"}, "energy_over_that_at_4.4_Å_eV": {"rev-vdW-DF2": -0.61, "RPBE": -0.61, "BEEF-vdW": -0.61, "r²SCAN+rVV10": -0.68, "range": "0.07 eV, 11% of their mean size", "signs": "agree"}, "in_rev-vdW-DF2": {"move_off_the_site_Å": 0.08, "height_over_the_clean_face's_outermost_atoms_Å": -2.1, "nearest_neighbours_Å": {"Ir": [2.66, 2.66, 2.66, 2.7, 2.7, 2.7, 2.7, 2.7, 2.7, 2.79, 2.79, 2.79]}, "bader_charge_e": 1.55, "largest_move_of_a_film_atom_Å": 0.05, "it_and_its_neighbours_Å": "Nb 0.00 0.00 -2.10; Ir 0.00 1.56 0.05; Ir -1.35 -0.78 0.05; Ir 1.35 -0.78 0.05; Ir -1.35 -2.34 -2.18; Ir -1.35 2.34 -2.18; Ir 1.35 2.34 -2.18; Ir -2.70 0.00 -2.18; Ir 2.70 0.00 -2.18; Ir 1.35 -2.34 -2.18; Ir -1.36 0.79 -4.41; Ir 1.36 0.79 -4.41; Ir 0.00 -1.57 -4.41"}}, {"site_under_the_outermost_atoms_Å": 4.4, "the_guest_lies": "in the site", "formation_energy_eV": {"rev-vdW-DF2": -2.07, "RPBE": -2.03, "BEEF-vdW": -2.04, "r²SCAN+rVV10": -2.23, "range": "0.20 eV, 10% of their mean size", "signs": "agree"}, "in_rev-vdW-DF2": {"move_off_the_site_Å": 0.01, "height_over_the_clean_face's_outermost_atoms_Å": -4.38, "nearest_neighbours_Å": {"Ir": [2.71, 2.71, 2.71, 2.71, 2.71, 2.71, 2.74, 2.74, 2.74, 2.74, 2.74, 2.74]}, "bader_charge_e": 1.5, "largest_move_of_a_film_atom_Å": 0.06, "it_and_its_neighbours_Å": "Nb 0.00 0.00 -4.38; Ir 1.35 -2.34 -4.38; Ir -2.71 0.00 -4.38; Ir 2.71 0.00 -4.38; Ir -1.35 2.34 -4.38; Ir 1.35 2.34 -4.38; Ir -1.36 -2.34 -4.38; Ir -1.36 -0.79 -2.14; Ir 1.36 -0.79 -2.14; Ir 0.00 1.57 -2.14; Ir 1.36 0.79 -6.63; Ir -1.36 0.79 -6.63; Ir 0.00 -1.58 -6.63"}}], "run_times": ["rev-vdW-DF2 single points on a crystal at several volumes in VASP, 2 runs (1 atoms): 359 to 382 s each on 16 vCPUs (AMD EPYC).", "RPBE single points on a crystal at several volumes in VASP, 2 runs (1 atoms): 25 to 35 s each on 16 vCPUs (AMD EPYC, Intel Xeon).", "BEEF-vdW single points on a crystal at several volumes in VASP, 2 runs (1 atoms): 226 to 380 s each on 16 vCPUs (AMD EPYC, Intel Xeon).", "r²SCAN+rVV10 single points on a crystal at several volumes in VASP, 2 runs (1 atoms): 80 to 96 s each on 16 vCPUs (AMD EPYC).", "a search with the learned potential PET-MAD, 4 runs (54 atoms): 49 to 71 s each on 16 vCPUs (AMD EPYC).", "rev-vdW-DF2 relaxation of a slab in VASP, with the learned potential PET-MAD choosing the steps, 5 runs (54 atoms): 751 to 1,176 s each on 16 vCPUs (AMD EPYC, Intel Xeon).", "rev-vdW-DF2 single point on a slab in VASP, with Bader's charges by critic2, 4 runs (54 atoms): 440 to 941 s each on 16 vCPUs (AMD EPYC, Intel Xeon).", "RPBE, BEEF-vdW and r²SCAN+rVV10 single points on a slab in VASP, 4 runs (54 atoms): 1,795 to 2,292 s each on 16 vCPUs (AMD EPYC).", "rev-vdW-DF2 test for spin in VASP, 4 runs (54 atoms): 1,275 to 2,582 s each on 16 vCPUs (AMD EPYC)."]}